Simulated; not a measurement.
{"formula": "Be2As2O7", "space_group": "C2/c", "property": "refractive index and optical absorption", "method": {"name": "r²SCAN by independent particles, moved to HSE06's gap, without excitons, local fields, phonons or spin–orbit coupling", "program": "dft", "known_error": "In our tests on 54 crystals with direct gaps over 1.2 eV, it missed the refractive index measured below the gap by 3% on average, while Abbe numbers were about a quarter too high, and absorption near the edge was often only half the measured."}, "notes": ["The remaining notes are on the crystal's structure and ground state.", "The gap in r²SCAN is typically 20 to 30% too narrow, by our tests."], "structure": {"cell": {"a": 7.019, "b": 7.908, "c": 9.22, "beta": 110.36}, "sites": [["Be", "8f", 0.1344, 0.144, 0.439], ["As", "8f", 0.2322, 0.195, 0.7937], ["O", "4e", 0, 0.6999, 0.25], ["O", "8f", 0.0983, 0.177, 0.0864], ["O", "8f", 0.2181, 0.0066, 0.8643], ["O", "8f", 0.2238, 0.3194, 0.3764]], "relaxed_in": "r²SCAN", "starting_structure": "a calculated one from the Alexandria database"}, "values": {"refractive_index_at_long_wavelengths": 1.71, "electronic_permittivity": 2.91, "refractive_index_at_589_nm": 1.72, "refractive_index_at_589_nm_by_polarisation": {"nearly perpendicular to the bc plane": 1.71, "at 3° from c": 1.72, "along b": 1.74}, "birefringence_at_long_wavelengths": 0.029, "birefringence_at_589_nm": 0.03, "abbe_number": 60, "onset_of_direct_absorption_at_1_per_μm_eV": 6.12, "onset_above_band_gap_eV": 0.24, "onset_of_direct_absorption_at_10_per_μm_eV": 6.78, "direct_absorption_at_589_nm_per_μm": 0, "efficiency_of_an_ideal_solar_cell_0.5_μm_thick_by_direct_absorption_percent": 0.0}, "ground_state": {"method": "r²SCAN", "program": "dft", "energy_above_hull_meV_per_atom": 41, "magnetic_order": "none"}, "notes_on_the_results": {"notes": ["Every transition is moved up by 1.31 eV, which makes the least direct gap 5.92 eV, as in HSE06. The band gap in HSE06 is 5.88 eV, and without phonons nothing is absorbed between the two.", "The transition across r²SCAN's least direct gap, at Γ, is weak: its Kane energy 2|p|²/m is 0.18 eV, as a mean over polarisations. The first transition at that point whose mean Kane energy is 1 eV or more lies 0.19 eV higher.", "Some polarisation reaches 1 per μm at 6.10 eV, and at 6.53 eV all of them do, a spread of 0.43 eV. The first polarisation lies at 4° from c and the last nearly perpendicular to the bc plane, 89° apart.", "Up to 13 eV, the mean ε₂, smoothed by 0.1 eV, has peaks of 2.1 at 8.1 eV and 4.2 at 11.7 eV.", "The onsets share the error of HSE06's gap. In our tests on crystals other than halides to which it gave 4 to 6 eV, HSE06 missed 14 measured band gaps by 0.4 eV on average, nearly always too narrow, and 28 edges of absorption by as much, either way."]}, "run_times": {"this_property": ["HSE06 single point with band energies (22 atoms, 30 k-points, bands at 6 k-points): 24 s on 16 vCPUs (Intel Xeon).", "r²SCAN single point with independent-particle optics (22 atoms, 72 k-points, 36-point k-mesh for the optics, 133 bands, k·p interpolation between the k-points): 41 s on 4 vCPUs (AMD EPYC).", "r²SCAN single point with independent-particle optics (22 atoms, 72 k-points, 1 k-point for the optics, 38 empty bands): 30 s on 4 vCPUs (Intel Xeon).", "Together these used 11 vCPU-minutes."]}}